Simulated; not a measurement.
{"formula": "RhPd6Au", "space_group": "P4/mmm", "property": "magnetic moments under pressure", "method": {"name": "r²SCAN, from cells of slightly less and more volume with the shape and atoms relaxed, at 0 K", "program": "dft", "known_error": "In our tests of r²SCAN on three strongly magnetic metals, the net moment's fall with pressure was within 12% of the measured one in two of them, but three times too small in YFe₂, and in 29 crystals whose d ln m/d ln V was 1 or more, another meta-GGA found no magnetic order in half, and typically differed by a factor of two in the rest."}, "notes": ["The values leave out spin–orbit coupling.", "The remaining notes are on the crystal's structure and ground state.", "The magnetic orders were compared without spin–orbit coupling, which is strong on Rh, and can change which is lowest.", "r²SCAN can give a metal moments that are too large, or that the real one lacks, and can choose the wrong order."], "structure": {"cell": {"a": 3.925, "c": 7.886}, "sites": [["Rh", "1a", 0, 0, 0], ["Pd", "1c", 0.5, 0.5, 0], ["Pd", "1d", 0.5, 0.5, 0.5], ["Pd", "4i", 0, 0.5, 0.2424], ["Au", "1b", 0, 0, 0.5]], "relaxed_in": "r²SCAN", "starting_structure": "a calculated one from the Alexandria database"}, "values": {"log_moment_slope_with_log_volume": 0.53, "hydrostatic_bulk_modulus_GPa": 185}, "ground_state": {"method": "r²SCAN", "program": "dft", "energy_above_hull_meV_per_atom": 29, "magnetic_order": "ferromagnetic"}, "notes_on_the_results": {"notes": ["With 2% less and more volume (steps of 0.02 in ln V), and the shape and atoms relaxed, in the same magnetic order, the pressure changes by +3.89 and −3.49 GPa, which is a bulk modulus of 185 GPa. Each 1% of volume changes a by 0.34% and c by 0.32%.", "The integral of the spin density's size, which is 0.51 μB per atom, changes by −1.17% when squeezed and by +0.94% when stretched, so d ln m/d ln V is 0.53. The net moment changes by −0.032 and +0.024 μB per formula unit."]}, "run_times": {"this_property": ["r²SCAN relaxation in a fixed cell, 5 runs (8 atoms, 810 k-points, spin-polarised): from 17 s (1 step) to 33 s (3 steps) on 16 vCPUs (Intel Xeon), summing to 2.1 min."]}}